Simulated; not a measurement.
{"formula": "Ni5CoTe12", "space_group": "C2/m", "property": "relaxed structure and formation energy", "method": {"name": "r²SCAN+rVV10", "program": "dft", "known_error": "On layered crystals in our tests, it missed measured formation enthalpies by 0.08 eV per atom and volumes by 1.9% on average. Its competing phases and elements may have used any of our builds. Put on one zero, their energies agreed within 0.13 meV per atom in nine of ten, but about one magnetic run in fifty ended in another state."}, "notes": ["A learned potential took the relaxation's first steps, and DFT finished it. No distortion of lower symmetry was looked for, except any that an order of spins or orbitals brings, so the crystal may be unstable against one.", "The values with spin–orbit coupling rest on a further run, with no atom moved. All the others leave it out.", "The hull is built from a list of measured and predicted phases of these elements, in the same method. Most of those were relaxed by a learned potential and then loosely by DFT, which in a few left the potential's cell as it was.", "In our tests the cohesive energies of 22 transition metals missed by 0.4 eV per atom on average, and a compound carries its elements' errors in proportion.", "The states at the Fermi level are averaged over about 0.1 eV.", "A label such as Ni1 counts that element's sites, in the structure's order.", "The formation energy is relative to ferromagnetic fcc Ni, ferromagnetic fcc Co (lower in r²SCAN+rVV10 than its usual form) and trigonal Te.", "Our list of phases has no other structure of this formula, so none was compared."], "structure": {"cell": {"a": 6.582, "b": 11.4, "c": 11.409, "beta": 101.34}, "sites": [["Ni", "2a", 0, 0, 0], ["Ni", "4g", 0, 0.3334, 0], ["Ni", "4h", 0, 0.1667, 0.5], ["Co", "2d", 0, 0.5, 0.5], ["Te", "4i", 0.1298, 0, 0.3837], ["Te", "4i", 0.2934, 0, 0.8814], ["Te", "8j", 0.1252, 0.3349, 0.3835], ["Te", "8j", 0.2073, 0.1664, 0.1186]], "relaxed_in": "r²SCAN+rVV10", "before_relaxation": {"source": "a calculated one from the Alexandria database", "space_group": "C2/m", "cell": {"a": 6.662, "b": 11.555, "c": 11.37, "beta": 101.67}, "sites": [["Ni", "2a", 0, 0, 0], ["Ni", "4g", 0, 0.3335, 0], ["Ni", "4h", 0, 0.1667, 0.5], ["Co", "2d", 0, 0.5, 0.5], ["Te", "4i", 0.1298, 0, 0.3836], ["Te", "4i", 0.2931, 0, 0.8809], ["Te", "8j", 0.1235, 0.3355, 0.3833], ["Te", "8j", 0.2077, 0.1665, 0.1189]]}}, "values": {"formation_energy_eV_per_atom": -0.23, "energy_above_hull_meV_per_atom": 8, "cohesive_energy_eV_per_atom": 3.54, "band_gap_eV": 0.0, "states_at_fermi_level_per_eV_per_atom": 0.5, "unenhanced_sommerfeld_coefficient_mJ_per_K2_per_mol_of_atoms": 1.17, "density_g_per_cm3": 7.45, "volume_Å3_per_atom": 23.31, "magnetic_order": "none", "formation_energy_with_spin_orbit_eV_per_atom": -0.231, "band_gap_with_spin_orbit_eV": 0.0, "states_at_fermi_level_with_spin_orbit_per_eV_per_atom": 0.46, "dimensions_of_bonding": 2, "is_polar": false, "nearest_neighbours_Å": {"Co–Te": 2.53, "Ni–Te": 2.56}, "neighbours": {"Ni1, Ni2 and Ni3": "6 Te at 2.56 to 2.57 Å [NiTe₆ octahedron, angles 83 to 96°]", "Co": "6 Te at 2.53 Å [CoTe₆ octahedron, angles 84 to 96°]", "Te1 and Te3": "1 Co at 2.53 Å and 2 Ni at 2.56 Å", "Te2 and Te4": "3 Ni at 2.56 to 2.57 Å"}, "shortest_distances_of_other_pairs_Å": {"Ni–Ni": 3.8, "Ni–Co": 3.8}, "lowest_mixture_of_other_formulas": [{"formula": "Ni3CoTe8", "space_group": "C2/m", "share_of_atoms": 0.667, "formation_energy_eV_per_atom": -0.235, "structure_is_from": "Alexandria"}, {"formula": "NiTe2", "space_group": "P-3m1", "share_of_atoms": 0.333, "formation_energy_eV_per_atom": -0.245, "structure_is_from": "the Materials Project"}], "energy_above_that_mixture_meV_per_atom": 8}, "notes_on_the_results": {"notes": ["Through their 6 Te, Ni1 and Ni2 each share edges with 6 Ni. Through its 6 Te, Ni3 shares edges with 3 Ni and 3 Co. Through its 6 Te, Co shares edges with 6 Ni.", "The strongest bonds, judged by their lengths, form layers, and the shortest contact between those is Te–Te at 3.67 Å.", "The relaxed crystal is itself among the listed phases, one from Alexandria.", "No lower state came from starting with parallel or opposed spins. The first, coarse run had moments, which died in the relaxation."]}, "run_times": {"relaxation_and_ground_state": ["The learned potential PET-OMat, first guess at the structure, which DFT may not use (18 atoms): 9 s on 4 vCPUs (AMD EPYC).", "r²SCAN+rVV10 single point, 24 runs: from 8 s (18 atoms, 96 k-points, light settings) to 3.9 min (36 atoms, 45 k-points, spin-polarised, light settings) on 16 vCPUs, summing to 21 min.", "r²SCAN+rVV10 relaxation, 3 runs (18 atoms): from 28 s (252 k-points, 3 steps) to 2.1 min (96 k-points, spin-polarised, 7 steps) on 16 vCPUs, summing to 3.3 min.", "r²SCAN+rVV10 single point with band energies (18 atoms, 120 k-points, bands at 159 k-points): 33 s on 16 vCPUs (AMD EPYC).", "r²SCAN+rVV10 single point with density of states (18 atoms, 54 k-points, 432-point k-mesh for the density of states): 43 s on 16 vCPUs (Intel Xeon).", "r²SCAN+rVV10+SOC single point with density of states (18 atoms, 54 k-points, 432-point k-mesh for the density of states): 2.1 min on 16 vCPUs (Intel Xeon).", "Together these used 7.4 vCPU-hours."]}}